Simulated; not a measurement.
{"material": "amorphous SiO₂/largely crystalline HfO₂ with an oxide layer of 50% Dy and 50% Mg", "family": "dipole layers between amorphous silica and largely crystalline hafnia", "design": {"dopant": "Mg", "codopant": "Dy", "share": 50}, "added_cations_1e14_per_cm2": {"Dy": 3.63, "Mg": 3.63}, "method": "Learned potentials made this structure. NEP89 quenched the two films, and PET-MAD relaxed them, and then, with every mass set to 25 u, melted the middle of the stack at 5000 K, held it at 3200 K for 4.5 ps, cooled it to 1400 K in 9 ps and then to 100 K, and relaxed it. r²SCAN in our DFT code at 500 eV (PAW, Γ point, dipole correction) then relaxed it for up to 12 steps, towards 0.12 eV/Å. Atoms tagged 0 stayed where the potentials put them, and those tagged 2 moved as one body. The undoped stacks' and crystalline oxides' values were calculated beforehand in our DFT code, with the same PAW files. A threshold shift is the vacuum step of a blank, which is the same stack with a layer of HfO₂, less this stack's. The learned potential is poor for open 4f shells, so it melted Y in place of Dy, and only the DFT relaxation tells the two apart. There Dy is trivalent, with its 4f electrons held in the core, so their levels are left out of the gap.", "check_against_measurements": "This method missed its check: for six elements, differences between mean shifts were 0.32 V off, where 0.25 was allowed and predicting no change gives 0.44. That supports a large change's direction, and not its size. The other quantities are unchecked. Measured with Dy alone, in other stacks: about −0.25 V from a 1 nm cap, of which an unknown share reached the interface (Van Elshocht et al., Journal of Vacuum Science and Technology B 27, 209, 2009).", "limits": "There is no silicon channel, gate metal or fixed charge, and the layer was put at the interface by hand. The potentials have no explicit long-range electrostatics. PET-MAD's energies favour large dipoles more than r²SCAN's do, so it probably exaggerates differences between layers. The slab's free faces can set its gap. The melt's height is fixed by an assumed volume for each oxide, which the added thickness mostly repeats.", "note": "This is one small glass. Its step scatters from glass to glass by 0.6 to 1.2 V, depending on the layer, so only the mean of many is a prediction. A state's shares are as our DFT code divides it among the atoms, and another division would give other shares.", "caution": "Some of these results are doubtful; see the notes after them.", "zero_of_the_shifts": "The blank only adds HfO₂ to HfO₂, which should shift nothing, yet its vacuum step lies 0.26 ± 0.05 V from that of the stack with no layer, for an unknown cause. So the zero of these shifts is unsure by about that much, and those from the blank were mostly more negative than the measured ones.", "threshold_shift_of_all_cells_V": {"mean": -0.388, "standard_error": 0.078, "cells": 128, "mean_from_the_stack_with_no_layer": -0.124}, "r2SCAN": {"vacuum_step_hafnia_less_silica_eV": -0.922, "slab_gap_eV": 3.937, "highest_filled_state_shares": {"Si": 0.0, "O": 0.94, "Hf": 0.04, "Mg": 0.0, "Dy": 0.01}, "lowest_empty_state_shares": {"Si": 0.06, "O": 0.57, "Hf": 0.03, "Mg": 0.06, "Dy": 0.27}, "threshold_shift_V": -0.772, "largest_force_left_eV_per_angstrom": 0.114, "dopants": {"Dy": {"effective_coordination_number": 4.82, "oxygen_bond_angstrom": 2.209, "share_of_its_oxygens_on_Si": 0.7, "share_of_its_oxygens_on_Hf": 0.4}, "Mg": {"effective_coordination_number": 4.1, "oxygen_bond_angstrom": 2.023, "share_of_its_oxygens_on_Si": 0.71, "share_of_its_oxygens_on_Hf": 0.41}}, "Si_O_Si_bridges": 38, "oxygens_on_one_Si": 20, "O_O_bonds": 0}, "structure_from_the_learned_potentials": {"cell_angstrom": [10.5, 10.5, 29.0], "elements": "Si O O O O O Si O O O O O Si Si O Si O O O Si O O O Si O Si Si Si O O Si Si O Si Si Si O O O Si Si O Si O O Si O O O O O Si O Si O O O O Si O Si O Si O O O O O O O O O O O O O O O Hf Hf O O O O O Hf Hf Hf Hf O O O O O O O Hf O Hf Hf O Hf O Hf Hf O O O O O Hf O O O O O O Hf O O O Hf O O Hf Hf O Hf O O Hf O Hf Hf O Hf O O O O O O Hf Hf Mg O Dy Mg O Mg O O O Dy Dy O O O Dy Mg O O", "tags": "110111110011111110000100100001110110001000001000001010101010001011100111111222121221212111212211212222212221112112122112121111122212212211122211111111111111111111", "positions_angstrom": [[8.075, 5.33, 13.632], [0.074, 8.062, 14.719], [5.498, 1.942, 7.956], [5.456, 8.651, 12.053], [3.044, 0.431, 14.952], [3.712, 7.375, 10.387], [2.453, 6.705, 9.59], [1.788, 5.894, 15.376], [8.62, 5.064, 6.856], [3.021, 6.167, 8.162], [2.524, 2.897, 13.933], [8.296, 7.845, 11.278], [5.259, 7.7, 10.777], [3.756, 3.878, 13.469], [3.134, 5.025, 12.511], [9.711, 0.649, 13.391], [6.152, 6.336, 10.898], [2.45, 4.68, 5.953], [6.457, 4.384, 8.185], [3.416, 8.642, 6.417], [3.221, 0.674, 7.596], [8.279, 5.861, 9.402], [1.993, 8.897, 7.213], [6.089, 3.212, 7.133], [1.082, 6.738, 12.833], [8.752, 9.887, 7.478], [2.376, 6.126, 6.647], [6.188, 8.374, 7.968], [5.011, 3.895, 6.13], [4.135, 1.702, 10.116], [1.607, 5.335, 12.071], [4.659, 1.431, 11.669], [9.232, 0.253, 6.178], [7.802, 6.376, 10.866], [1.396, 7.167, 14.402], [0.744, 7.982, 7.739], [3.233, 3.182, 7.948], [9.786, 8.64, 7.65], [1.19, 7.694, 9.28], [7.53, 5.58, 7.972], [8.826, 3.444, 6.757], [0.48, 1.343, 7.796], [0.002, 1.269, 6.236], [3.533, 9.895, 5.386], [1.727, 5.568, 10.483], [3.462, 3.5, 6.349], [7.404, 2.807, 6.286], [4.726, 8.61, 7.35], [8.807, 0.345, 8.797], [3.287, 2.171, 5.442], [0.964, 1.92, 15.509], [3.953, 1.818, 8.497], [10.193, 1.947, 10.347], [2.821, 0.724, 5.989], [0.581, 3.919, 17.401], [9.991, 2.781, 5.829], [8.47, 5.331, 11.985], [9.069, 2.975, 8.299], [7.002, 7.378, 15.388], [6.768, 6.92, 7.55], [9.789, 1.638, 8.856], [0.836, 6.633, 6.809], [1.936, 1.373, 14.3], [7.237, 9.408, 7.304], [6.209, 0.93, 11.948], [9.289, 4.933, 14.568], [6.848, 4.353, 13.757], [3.229, 7.18, 5.736], [1.272, 0.677, 5.475], [5.481, 7.803, 14.943], [4.314, 4.705, 14.731], [6.035, 8.591, 9.582], [0.987, 9.86, 17.082], [8.765, 5.39, 19.913], [9.433, 0.232, 14.942], [9.954, 5.319, 23.564], [1.897, 5.324, 23.604], [7.465, 3.576, 21.796], [9.747, 9.349, 16.203], [0.749, 0.069, 23.184], [8.959, 10.473, 17.78], [9.992, 3.568, 21.607], [1.898, 8.818, 23.604], [3.954, 5.629, 17.483], [4.699, 5.33, 23.546], [10.064, 0.053, 19.553], [3.33, 8.823, 22.069], [9.899, 3.518, 19.338], [2.045, 5.065, 18.222], [0.611, 1.764, 19.129], [4.7, 1.83, 23.547], [2.847, 7.89, 14.508], [9.991, 7.07, 21.608], [4.74, 7.075, 21.587], [8.324, 3.59, 18.004], [5.827, 2.136, 18.883], [8.582, 5.326, 22.092], [3.805, 8.764, 19.828], [8.582, 1.826, 22.091], [0.75, 7.071, 23.186], [7.467, 7.078, 21.796], [5.99, 0.078, 23.179], [4.699, 8.828, 23.543], [2.402, 8.897, 18.179], [0.751, 3.57, 23.186], [2.211, 0.07, 21.786], [4.739, 3.574, 21.591], [3.431, 0.161, 18.004], [0.704, 5.143, 19.708], [3.412, 5.335, 19.924], [5.992, 3.577, 23.179], [0.614, 4.204, 12.561], [6.53, 7.358, 18.777], [7.139, 5.328, 23.608], [3.597, 1.798, 20.072], [2.214, 3.574, 21.789], [9.954, 8.827, 23.563], [4.049, 6.475, 15.717], [1.487, 7.032, 18.142], [1.901, 1.82, 23.604], [7.823, 6.964, 13.974], [5.992, 7.078, 23.176], [6.946, 1.739, 15.978], [7.807, 8.59, 16.085], [4.688, 6.881, 19.096], [7.592, 5.627, 18.214], [8.712, 1.751, 19.908], [3.331, 1.823, 22.072], [7.142, 1.83, 23.614], [7.464, 0.08, 21.797], [4.548, 3.543, 19.459], [7.139, 8.829, 23.61], [3.33, 5.325, 22.071], [4.789, 0.245, 19.444], [2.211, 7.073, 21.784], [8.582, 8.829, 22.09], [8.864, 8.841, 19.99], [0.846, 0.778, 13.211], [0.914, 8.995, 19.657], [4.738, 0.076, 21.59], [9.959, 1.82, 23.56], [9.99, 0.067, 21.605], [10.335, 7.115, 19.52], [7.444, 1.576, 17.848], [9.773, 3.19, 11.668], [4.758, 2.852, 12.642], [4.19, 9.448, 13.783], [7.259, 9.68, 11.484], [6.816, 6.072, 16.315], [7.689, 8.806, 18.348], [8.978, 2.093, 13.139], [8.982, 9.97, 12.556], [3.974, 7.965, 17.325], [6.875, 2.29, 13.912], [1.941, 1.646, 17.433], [9.129, 7.17, 17.929], [3.148, 3.326, 18.029], [6.473, 10.307, 18.512], [0.548, 4.019, 15.101], [9.358, 8.056, 12.937], [5.924, 5.003, 19.141], [3.626, 0.441, 12.354]]}, "structure_after_r2SCAN": {"cell_angstrom": [10.5, 10.5, 29.0], "elements": "Si O O O O O Si O O O O O Si Si O Si O O O Si O O O Si O Si Si Si O O Si Si O Si Si Si O O O Si Si O Si O O Si O O O O O Si O Si O O O O Si O Si O Si O O O O O O O O O O O O O O O Hf Hf O O O O O Hf Hf Hf Hf O O O O O O O Hf O Hf Hf O Hf O Hf Hf O O O O O Hf O O O O O O Hf O O O Hf O O Hf Hf O Hf O O Hf O Hf Hf O Hf O O O O O O Hf Hf Mg O Dy Mg O Mg O O O Dy Dy O O O Dy Mg O O", "tags": "110111110011111110000100100001110110001000001000001010101010001011100111111222121221212111212211212222212221112112122112121111122212212211122211111111111111111111", "positions_angstrom": [[7.794, 5.052, 13.512], [-0.095, 7.826, 14.58], [5.498, 1.942, 7.956], [5.449, 8.428, 12.033], [2.822, 0.062, 14.733], [3.636, 7.276, 10.424], [2.391, 6.631, 9.587], [1.332, 5.472, 15.282], [8.62, 5.064, 6.856], [3.021, 6.167, 8.162], [2.288, 2.582, 13.806], [8.223, 7.613, 11.246], [5.21, 7.551, 10.729], [3.542, 3.559, 13.403], [2.98, 4.699, 12.392], [9.566, 0.478, 13.115], [6.07, 6.163, 10.733], [2.45, 4.68, 5.953], [6.457, 4.384, 8.185], [3.416, 8.642, 6.417], [3.221, 0.674, 7.596], [8.318, 5.771, 9.37], [1.993, 8.897, 7.213], [6.089, 3.212, 7.133], [0.937, 6.522, 12.726], [8.752, 9.887, 7.478], [2.376, 6.126, 6.647], [6.188, 8.374, 7.968], [5.011, 3.895, 6.13], [4.077, 1.642, 10.088], [1.476, 5.114, 11.967], [4.547, 1.168, 11.592], [9.232, 0.253, 6.178], [7.714, 6.172, 10.81], [1.17, 6.803, 14.362], [0.744, 7.982, 7.739], [3.233, 3.182, 7.948], [9.786, 8.64, 7.65], [1.167, 7.666, 9.282], [7.53, 5.58, 7.972], [8.826, 3.444, 6.757], [0.48, 1.343, 7.796], [0.002, 1.269, 6.236], [3.533, 9.895, 5.386], [1.637, 5.452, 10.396], [3.462, 3.5, 6.349], [7.404, 2.807, 6.286], [4.726, 8.61, 7.35], [8.807, 0.345, 8.797], [3.287, 2.171, 5.442], [0.713, 1.516, 15.338], [3.953, 1.818, 8.497], [10.181, 1.936, 10.345], [2.821, 0.724, 5.989], [0.159, 3.486, 17.167], [9.991, 2.781, 5.829], [8.288, 5.033, 11.876], [9.069, 2.975, 8.299], [6.712, 7.152, 15.15], [6.768, 6.92, 7.55], [9.789, 1.638, 8.856], [0.836, 6.633, 6.809], [1.732, 1.053, 14.152], [7.237, 9.408, 7.304], [6.113, 0.71, 11.835], [8.951, 4.63, 14.495], [6.562, 4.074, 13.55], [3.229, 7.18, 5.736], [1.272, 0.677, 5.475], [5.248, 7.716, 14.748], [4.056, 4.387, 14.665], [6.001, 8.519, 9.587], [0.549, 9.606, 16.998], [8.313, 4.99, 19.662], [9.112, -0.018, 14.612], [9.448, 4.934, 23.263], [1.391, 4.94, 23.302], [6.959, 3.192, 21.494], [9.425, 9.159, 15.935], [0.243, -0.315, 22.883], [8.543, 10.157, 17.509], [9.485, 3.184, 21.306], [1.392, 8.434, 23.302], [3.669, 5.259, 17.337], [4.192, 4.946, 23.244], [9.662, -0.344, 19.267], [2.823, 8.439, 21.768], [9.486, 3.154, 19.049], [1.609, 4.762, 17.855], [0.177, 1.41, 18.978], [4.194, 1.446, 23.246], [2.66, 7.439, 14.466], [9.485, 6.686, 21.306], [4.234, 6.691, 21.286], [7.882, 3.244, 17.744], [5.34, 1.773, 18.589], [8.076, 4.942, 21.79], [3.331, 8.409, 19.597], [8.075, 1.442, 21.79], [0.243, 6.687, 22.885], [6.961, 6.694, 21.495], [5.484, -0.306, 22.878], [4.192, 8.443, 23.242], [2.003, 8.517, 17.966], [0.244, 3.186, 22.885], [1.705, -0.314, 21.484], [4.233, 3.189, 21.289], [3.048, -0.242, 17.712], [0.268, 4.797, 19.366], [2.906, 4.965, 19.639], [5.485, 3.193, 22.877], [0.432, 4.033, 12.459], [6.112, 6.992, 18.565], [6.632, 4.944, 23.307], [3.083, 1.454, 19.732], [1.707, 3.189, 21.487], [9.448, 8.442, 23.262], [4.041, 6.166, 15.653], [1.02, 6.715, 17.807], [1.394, 1.435, 23.302], [7.536, 6.668, 13.805], [5.485, 6.694, 22.874], [6.63, 1.373, 15.771], [7.573, 8.269, 15.903], [4.29, 6.519, 18.972], [7.148, 5.236, 18.028], [8.237, 1.369, 19.598], [2.824, 1.439, 21.77], [6.635, 1.445, 23.312], [6.957, -0.305, 21.496], [4.085, 3.216, 19.155], [6.632, 8.445, 23.308], [2.823, 4.941, 21.77], [4.358, -0.084, 19.166], [1.704, 6.689, 21.483], [8.075, 8.445, 21.788], [8.426, 8.464, 19.671], [0.699, 0.502, 13.002], [0.498, 8.594, 19.441], [4.232, -0.308, 21.289], [9.452, 1.436, 23.258], [9.483, -0.318, 21.303], [9.892, 6.74, 19.234], [7.026, 1.214, 17.668], [9.494, 3.192, 11.548], [4.571, 2.51, 12.644], [3.896, 9.072, 13.594], [7.155, 9.471, 11.381], [6.237, 5.869, 16.062], [7.26, 8.437, 18.053], [8.863, 1.952, 12.986], [8.942, 9.808, 12.207], [3.623, 7.594, 17.176], [6.715, 1.991, 13.753], [1.563, 1.308, 17.337], [8.668, 6.669, 17.685], [2.739, 3.039, 17.671], [6.051, 9.939, 18.273], [0.206, 3.61, 14.867], [9.477, 7.918, 12.683], [5.516, 4.645, 19.048], [3.523, 0.083, 12.108]]}, "notes_on_the_results": {"known_limit": "Where our DFT code holds a lanthanide's 4f shell in the core, it uses pslibrary's PAW files with an added f projector. That projector was set by agreement with VASP, so a repeat in VASP isn't wholly independent. "}, "run_times": ["melt and quench of 2 cells with the learned potential PET-MAD, 64 runs (162 atoms): 2,444 to 7,464 s each on 4 vCPUs (AMD EPYC, Intel Xeon).", "r²SCAN relaxation in our DFT code, 128 runs (162 atoms): 111 to 1,557 s each on 16 vCPUs (AMD EPYC, Intel Xeon).", "HSE06 single point in our DFT code, 4 runs (162 atoms): 434 to 1,188 s each on 16 vCPUs (AMD EPYC, Intel Xeon)."]}